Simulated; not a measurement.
{"formula": "AgNbO3", "space_group": "Pbcm", "property": "relaxed structure and ground state", "method": {"name": "PBE", "program": "dft", "in_general": "The crystal is relaxed with density functional theory in a plane-wave PAW code, using PBE, a GGA functional, with spin. DFT starts from a learned potential's guess (PET-MAD or PET-OMat) where that lies near the starting structure, and from the starting structure too where the guess goes far. A few collinear magnetic orders are tried wherever a moment survives, and the relaxation keeps the starting symmetry unless such an order lowers it. All this is at 0 K, for perfectly ordered crystals, without zero-point energy, spin–orbit coupling, a Hubbard U or long-range dispersion forces."}, "structure": {"cell": {"a": 5.646, "b": 5.713, "c": 15.653}, "sites": [["Ag", "4c", 0.2397, 0.25, 0], ["Ag", "4d", 0.2351, 0.217, 0.25], ["Nb", "8e", 0.2577, 0.7136, 0.125], ["O", "4c", 0.8071, 0.25, 0], ["O", "4d", 0.3011, 0.7723, 0.25], ["O", "8e", 0.0449, 0.0352, 0.6393], ["O", "8e", 0.4615, 0.0418, 0.1106]], "relaxed_in": "PBE", "starting_structure": "a measured one from the Crystallography Open Database", "before_relaxation": {"space_group": "Pbcm", "cell": {"a": 5.546, "b": 5.603, "c": 15.636}, "sites": [["Ag", "4c", 0.2445, 0.25, 0], ["Ag", "4d", 0.2423, 0.2274, 0.25], ["Nb", "8e", 0.2548, 0.7234, 0.125], ["O", "4c", 0.8043, 0.25, 0], ["O", "4d", 0.3022, 0.7664, 0.25], ["O", "8e", 0.0334, 0.0273, 0.6387], ["O", "8e", 0.4662, 0.0364, 0.1113]]}}, "values": {"volume_Å3_per_atom": 12.62, "density_g_per_cm3": 6.55, "formation_energy_eV_per_atom": -1.841, "band_gap_eV": 1.92, "least_direct_gap_eV": 1.96, "magnetic_order": "none"}, "measured": ["Measured at 292 K: a = 5.546 Å, b = 5.603 Å and c = 15.636 Å (Fábry et al., Acta Crystallographica C, 2000; COD 1100916). The relaxed volume is 3.9% larger. In the measured cell, the relaxed fractional coordinates put every atom within 0.08 Å of its measured place."], "notes_on_the_results": {"notes": ["Relaxed AgNbO₃: space group Pbcm, 40 atoms in the primitive cell, 12.62 Å³ per atom, 6.55 g/cm³", "Neighbours: Ag1 has 9 O at 2.44 to 2.94 Å [3 more O at 3.16 to 3.20 Å]. Ag2 has 8 O at 2.48 to 2.75 Å [1 more O at 3.04 Å]. Nb has 6 O at 1.87 to 2.24 Å [NbO₆ octahedron, uneven bonds, angles 82 to 99°]. O1 has 2 Nb at 2.00 Å (159° apart) and 3 Ag (1 at 2.44 and 2 at 2.87 Å). O2 has 2 Nb at 2.00 Å (156° apart) and 2 Ag at 2.57 and 2.64 Å. O3 and O4 have 2 Nb (1 at 1.87 to 1.88 and 1 at 2.21 to 2.24 Å) and 3 Ag at 2.45 to 2.94 Å. The shortest Ag–Nb distance is 3.29 Å, Ag–Ag 3.90 Å and Nb–Nb 3.91 Å.", "Formation energy: −1.841 eV per atom, from fcc Ag (space group Fm-3m), bcc Nb (space group Im-3m) and O₂ molecules.", "Magnetism: no moments survive from a start with parallel spins.", "Band gap (PBE): 1.92 eV, indirect, from a point near k = (0.4, 0.13, 0) to a point near k = (0.48, 0.47, 0). The least direct gap is 1.96 eV, at a point near k = (0.5, 0.46, 0). Here k is in the reciprocal axes of the conventional cell."]}, "run_times": {"this_calculation": ["The learned potential PET-MAD, first guess at the structure, which DFT may not use (40 atoms): 9 s on 4 vCPUs (AMD EPYC).", "PBE single point (40 atoms, 18 k-points, spin-polarised): 20 s on 4 vCPUs (AMD EPYC).", "PBE single point (40 atoms, 80 k-points): 9 s on 16 vCPUs (AMD EPYC).", "PBE relaxation (40 atoms, 18 k-points, 8 steps): 11 s on 16 vCPUs (AMD EPYC).", "PBE single point with band energies, 4 runs (40 atoms, 18 k-points): from 12 s (bands at 49 k-points) to 20 s (bands at 20 k-points) on 16 vCPUs, summing to 57 s.", "PBE single point with band energies, 2 runs (40 atoms, 18 k-points): 23 s (bands at 7 k-points) and 25 s (bands at 10 k-points) on 4 vCPUs (AMD EPYC).", "Together these used 26 vCPU-minutes."]}}